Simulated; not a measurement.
{"formula": "Hf4Zn3Al", "space_group": "Pmm2", "property": "electric field gradients and quadrupole couplings", "method": {"name": "r²SCAN", "program": "dft", "known_error": "In our tests on 74 crystals, 83 quadrupole couplings of various elements lay typically 10% from the measured ones, and within 25% four times in five, though small ones can be far off."}, "notes": ["The gradients are for atoms at rest. Vzz is the tensor's principal value of largest size. A coupling is the size of eQVzz/h, for the isotope's tabulated quadrupole moment Q (Stone, IAEA, INDC(NDS)-0833, 2021). A site's number counts its element's sites in the structure's order.", "Spin–orbit coupling is left out, which can move the gradients at and beside Hf. In our tests it moved some heavy elements' by next to nothing, and Bi's in Bi₂Se₃ by over half."], "values": {"sites": {"Hf1": {"Vzz_1e21_V_per_m2": -20.1, "asymmetry": 0.29, "isotope": "177Hf", "quadrupole_coupling_size_MHz": 1639, "highest_NQR_line_MHz": 348}, "Hf2": {"Vzz_1e21_V_per_m2": -17.8, "asymmetry": 0.37, "isotope": "177Hf", "quadrupole_coupling_size_MHz": 1449, "highest_NQR_line_MHz": 306}, "Hf3": {"Vzz_1e21_V_per_m2": -22.8, "asymmetry": 0.03, "isotope": "177Hf", "quadrupole_coupling_size_MHz": 1855, "highest_NQR_line_MHz": 398}, "Hf4": {"Vzz_1e21_V_per_m2": -21.2, "asymmetry": 0.0, "isotope": "177Hf", "quadrupole_coupling_size_MHz": 1724, "highest_NQR_line_MHz": 369}, "Zn1": {"Vzz_1e21_V_per_m2": 6.4, "asymmetry": 0.04, "isotope": "67Zn", "quadrupole_coupling_size_MHz": 18.9, "highest_NQR_line_MHz": 5.66}, "Zn2": {"Vzz_1e21_V_per_m2": 6.64, "asymmetry": 0.03, "isotope": "67Zn", "quadrupole_coupling_size_MHz": 19.6, "highest_NQR_line_MHz": 5.88}, "Zn3": {"Vzz_1e21_V_per_m2": 5.64, "asymmetry": 0.11, "isotope": "67Zn", "quadrupole_coupling_size_MHz": 16.6, "highest_NQR_line_MHz": 4.98}, "Al": {"Vzz_1e21_V_per_m2": 2.28, "asymmetry": 0.02, "Vzz_axis": "along a", "isotope": "27Al", "quadrupole_coupling_size_MHz": 8.06, "highest_NQR_line_MHz": 2.42}}}, "structure": {"cell": {"a": 3.293, "b": 4.125, "c": 10.782}, "sites": [["Hf", "1a", 0, 0, 0], ["Hf", "1b", 0, 0.5, 0.3365], ["Hf", "1c", 0.5, 0, 0.5059], ["Hf", "1d", 0.5, 0.5, 0.8322], ["Zn", "1a", 0, 0, 0.7358], ["Zn", "1b", 0, 0.5, 0.6006], ["Zn", "1c", 0.5, 0, 0.2391], ["Al", "1d", 0.5, 0.5, 0.1029]], "relaxed_in": "r²SCAN", "starting_structure": "a calculated one from the Alexandria database"}, "ground_state": {"method": "r²SCAN", "program": "dft", "energy_above_hull_meV_per_atom": 29, "magnetic_order": "none"}, "notes_on_the_results": {"notes": ["By Löwdin's projections, Al's p orbital along the axis of Vzz holds 0.81 electrons, and the two across it 1.00 each on average. These counts move charge from anions to cations, so they compare only between sites with like neighbours, and to about 0.03 electron. In our tests an imbalance of under 0.2 electron followed the gradient poorly.", "At Hf1, Hf2, Hf3, Hf4, Zn1, Zn2 and Zn3, a coarser mesh of k-points may change the gradient by up to a quarter, or by 0.04 × 10²¹ V/m² where it is small."]}, "run_times": {"this_property": ["r²SCAN single point with electric field gradients, 2 runs (8 atoms): 34 s (1,232 k-points) and 54 s (2,700 k-points) on 16 vCPUs (AMD EPYC).", "r²SCAN single point (8 atoms, 594 k-points): 86 s on 4 vCPUs (AMD EPYC).", "Together these used 29 vCPU-minutes."]}}